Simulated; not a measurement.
{"formula": "LaGa3SnS7", "space_group": "P2_1/c", "property": "orbital make-up of the electronic states", "method": {"name": "r²SCAN, with Löwdin's projections of the states", "program": "our DFT code", "known_error": "In our tests on 61 crystals, our DFT code and VASP agreed within 0.05 eV on a centre and 1 point on a share nine times in ten, but another choice of orbitals often changes a share by 10 to 60% of itself, and typically moves a centre by 0.1 eV, or by 0.3 for an early metal's d and 0.7 for a metal's p."}, "notes": ["Our DFT code projects the states on free atoms' orbitals, made orthogonal by Löwdin's method, and our own script averages over energy, so counts and shares are approximate.", "A shell's centre is the mean energy of the middle 80% of its filled states, over all its element's atoms, and its marks are the means around their 10% and 90% points. Its count includes its share of the bonds, so a formally empty shell has one too.", "Energies are from the valence-band top, and states are counted down to −12 eV, or −17 for La 5d, Ga 4s, Ga 4p, Sn 5s, Sn 5p and S 3p. A shell may have gaps between its marks, so its centre is a mean and needn't be a level. Weight in a distant band can pull a mark far out, and the centre too.", "The shares of the highest filled and the lowest empty state are means over any states that are degenerate with them. Those within 0.3 eV can differ, since a flatter band nearby can outweigh that state.", "The rest of the states lies in shells that aren't named, such as most elements' outer s, or in no orbital, as between the atoms. Most metals' empty p shells aren't projected on, so their neighbours' counts and shares take in part of that weight.", "The d shell of La is wide enough to take in part of the neighbours' states, so its weight in the filled states can be too high.", "The f shell of La is empty in the free atom, so its count is mixed in from other states, and its weight in the filled states depends much on the projection.", "r²SCAN puts the empty f levels of La too low, so their share of the lowest empty states can be too high.", "These states are calculated without spin–orbit coupling, which would split Sn 5p.", "The remaining notes are on the crystal's structure and ground state.", "The gap in r²SCAN is typically 20 to 30% too narrow, by our tests."], "structure": {"cell": {"a": 11.426, "b": 9.694, "c": 12.269, "beta": 121.35}, "sites": [["La", "4e", 0.0766, 0.0084, 0.2388], ["Ga", "4e", 0.0916, 0.7139, 0.0371], ["Ga", "4e", 0.2781, 0.117, 0.643], ["Ga", "4e", 0.3724, 0.0304, 0.1544], ["Sn", "4e", 0.4479, 0.7211, 0.9764], ["S", "4e", 0.084, 0.7079, 0.2133], ["S", "4e", 0.1006, 0.189, 0.6628], ["S", "4e", 0.1545, 0.5609, 0.5301], ["S", "4e", 0.2374, 0.5713, 0.0177], ["S", "4e", 0.3257, 0.226, 0.0353], ["S", "4e", 0.379, 0.0472, 0.3408], ["S", "4e", 0.4461, 0.0638, 0.8447]], "relaxed_in": "r²SCAN", "starting_structure": "a calculated one from the Open Quantum Materials Database"}, "values": {"filled_shells": {"La 5d": {"electrons_per_atom": 1.6, "centre_eV": null, "lower_mark_eV": null, "upper_mark_eV": -1.2}, "La 4f": {"electrons_per_atom": 0.2, "centre_eV": -1.66, "lower_mark_eV": -4.1, "upper_mark_eV": -0.7}, "Ga 4s": {"electrons_per_atom": 0.9, "centre_eV": -7.83, "lower_mark_eV": -13.4, "upper_mark_eV": -4.4}, "Ga 4p": {"electrons_per_atom": 1.7, "centre_eV": null, "lower_mark_eV": null, "upper_mark_eV": -2.0}, "Sn 5s": {"electrons_per_atom": 1.9, "centre_eV": -4.74, "lower_mark_eV": -7.9, "upper_mark_eV": -0.1}, "Sn 5p": {"electrons_per_atom": 1.6, "centre_eV": null, "lower_mark_eV": null, "upper_mark_eV": -0.8}, "S 3p": {"electrons_per_atom": 4.7, "centre_eV": -2.45, "lower_mark_eV": -5.5, "upper_mark_eV": -0.9}}, "shares_within_0.3_eV_of_the_valence_band_top_percent": {"S 3p": 64, "Sn 5s": 22, "Sn 5p": 7, "Ga 4p": 2, "La 5d": 2, "the rest": 3}, "shares_within_0.3_eV_of_the_conduction_band_bottom_percent": {"La 4f": 43, "La 5d": 15, "Ga 4s": 11, "Sn 5p": 9, "S 3p": 8, "Ga 4p": 4, "the rest": 9}, "shares_of_the_highest_filled_state_percent": {"S 3p": 65, "Sn 5s": 21, "Sn 5p": 8, "Ga 4p": 2, "La 5d": 1, "La 4f": 1, "the rest": 3}, "shares_of_the_lowest_empty_state_percent": {"Sn 5p": 34, "La 5d": 25, "S 3p": 9, "Ga 4p": 7, "Ga 4s": 5, "La 4f": 4, "Sn 5s": 2, "the rest": 14}}, "ground_state": {"method": "r²SCAN", "program": "our DFT code", "energy_above_hull_meV_per_atom": 4, "magnetic_order": "none"}, "notes_on_the_results": {"notes": ["Part of La 5d lies far down, among the s bands, which pull its lower mark down to −11.5 eV, and can pull its centre too, which comes out at −3.34 eV, so neither is given as a value.", "Part of Ga 4p lies far down, among the s bands, which pull its lower mark down to −12.9 eV, and can pull its centre too, which comes out at −6.26 eV, so neither is given as a value.", "Part of Sn 5p lies far down, among the s bands, which pull its lower mark down to −11.6 eV, and can pull its centre too, which comes out at −3.56 eV, so neither is given as a value."]}, "run_times": {"this_property": ["Our DFT code, r²SCAN single point with density of states (48 atoms, 3×3×3 k-mesh, 6×6×6 k-mesh for the density of states): 7.1 min on 16 vCPUs (AMD EPYC)."]}}